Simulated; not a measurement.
{"formula": "CdGeAs2", "space_group": "I-42d", "property": "the elastic constants, and the bulk, shear and Young's moduli", "method": {"name": "small strains, starting from the crystal as relaxed in r²SCAN", "program": "VASP 6.6.1", "run_in": "r²SCAN", "as_run": ["VASP strained the relaxed crystal, in r²SCAN."], "in_general": "The cell is strained slightly along each independent direction, its atoms are relaxed, and the elastic constants are read from the stresses, in the ground state's own method and magnetic order. The moduli are Hill's means for a dense polycrystal at 0 K. They say how a perfect crystal gives at first, and nothing of when it yields or breaks. Our DFT code, VASP or ABINIT gives the forces and stresses, and our own scripts fit the constants to them. Outside our DFT code they also relax the atoms, and they correct VASP's stress for its cutoff."}, "notes": ["VASP strained the relaxed crystal, in r²SCAN."], "structure": {"cell": {"a": 5.98, "c": 11.31}, "sites": [["Cd", "4a", 0, 0, 0], ["Ge", "4b", 0, 0, 0.5], ["As", "8d", 0.2781, 0.25, 0.125]], "relaxed_in": "r²SCAN", "starting_structure": "a calculated one from the Materials Project"}, "values": {"bulk_modulus_in_GPa": 61, "shear_modulus_in_GPa": 31, "Young's_modulus_in_GPa": 79}, "notes_on_the_results": {"notes": ["Elastic constants in GPa (atoms relaxed under strains of about 2%, x along a and y in the plane of a and b): C₁₁ = 92.3, C₁₂ = 46.4, C₁₃ = 48.5, C₃₃ = 81.0, C₄₄ = 42.1, C₆₆ = 39.7.", "A polycrystal, by Hill's mean: bulk modulus 61.3 GPa, shear modulus 30.9 GPa, Young's modulus 79.4 GPa, Poisson's ratio 0.28."]}, "run_times": {"this_calculation": ["The learned potential PET-OMat, finite-difference Hessian to precondition DFT's relaxation, 4 runs (8 atoms): 11 to 13 s each on 4 vCPUs (AMD EPYC), summing to 47 s.", "VASP, r²SCAN relaxation in a fixed cell for the elastic constants, 4 runs (8 atoms, 12×12×12 k-mesh, 3 steps): 14 to 41 min each on 32 vCPUs, summing to 99 min.", "Together these used 53 vCPU-hours."]}}